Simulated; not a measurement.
{"formula": "BaCuAsSe3", "space_group": "P2_1/m", "property": "relaxed structure and formation energy", "method": {"name": "r²SCAN+rVV10", "program": "dft", "known_error": "On compounds with a large volume per atom in our tests, it missed measured formation enthalpies by 0.06 eV per atom and volumes by 1.7% on average. Its competing phases and elements may have used one too. Put on one zero, their energies agreed within 0.13 meV per atom in nine of ten, but about one magnetic run in fifty ended in another state."}, "notes": ["A learned potential took the relaxation's first steps, and DFT finished it. No distortion of lower symmetry was looked for, except any that an order of spins or orbitals brings, so the crystal may be unstable against one.", "The hull is built from a list of measured and predicted phases of these elements, in the same method. Most of those were relaxed by a learned potential and then loosely by DFT, which in a few left the potential's cell as it was.", "In our tests the cohesive energies of 22 transition metals missed by 0.4 eV per atom on average, and a compound carries its elements' errors in proportion.", "A label such as Se1 counts that element's sites, in the structure's order.", "The formation energy is relative to bcc Ba, fcc Cu, grey As and trigonal Se.", "Our list of phases has no other structure of this formula, so none was compared.", "r²SCAN+rVV10 puts Cu's and Ag's filled d levels too high, so such a compound's gap is typically 0.6 to 1.1 eV too narrow, and can close."], "caution": "Some of these results are doubtful; see the notes after them.", "values": {"formation_energy_eV_per_atom": -0.856, "energy_above_hull_meV_per_atom": 99, "cohesive_energy_eV_per_atom": 3.78, "band_gap_eV": 0.17, "gap_is_direct": false, "least_direct_gap_eV": 0.24, "density_g_per_cm3": 5.72, "volume_Å3_per_atom": 24.82, "magnetic_order": "none", "dimensions_of_bonding": 3, "is_polar": false, "nearest_neighbours_Å": {"Cu–Se": 2.47, "As–Se": 2.63, "Ba–Se": 3.22}, "neighbours": {"Ba": "7 Se at 3.22 to 3.38 Å", "Cu": "4 Se (1 at 2.47 and 3 at 2.51 Å) and 2 Cu at 2.62 Å [CuSe₄ tetrahedron, angles 103 to 116°]", "As": "6 Se at 2.63 to 2.76 Å [AsSe₆ octahedron, angles 84 to 96°]", "Se1": "1 Cu at 2.51 Å, 2 As at 2.72 Å and 3 Ba (2 at 3.31 and 1 at 3.38 Å)", "Se2": "3 As (1 at 2.63 and 2 at 2.73 Å) and 2 Ba at 3.30 Å", "Se3": "3 Cu (1 at 2.47 and 2 at 2.51 Å), 1 As at 2.76 Å and 2 Ba at 3.22 Å"}, "shortest_distances_of_other_pairs_Å": {"Ba–Cu": 3.42}, "lowest_mixture_of_other_formulas": [{"formula": "Ba2As2Se5", "space_group": "P2_1", "share_of_atoms": 0.667, "formation_energy_eV_per_atom": -1.222, "structure_is_from": "the Materials Project"}, {"formula": "Cu3Se2", "space_group": "P-42_1m", "share_of_atoms": 0.185, "formation_energy_eV_per_atom": -0.182, "structure_is_from": "the Materials Project"}, {"formula": "BaCu2Se2", "space_group": "Pnma", "share_of_atoms": 0.093, "formation_energy_eV_per_atom": -1.062, "structure_is_from": "the Materials Project"}, {"formula": "CuAsSe", "space_group": "Pnma", "share_of_atoms": 0.056, "formation_energy_eV_per_atom": -0.159, "structure_is_from": "the Materials Project"}], "energy_above_that_mixture_meV_per_atom": 99}, "structure": {"cell": {"a": 8.471, "b": 4.046, "c": 9.064, "beta": 106.54}, "sites": [["Ba", "2e", 0.1981, 0.25, 0.2572], ["Cu", "2e", 0.0724, 0.25, 0.5842], ["As", "2e", 0.6681, 0.25, 0.1429], ["Se", "2e", 0.1211, 0.25, 0.8702], ["Se", "2e", 0.5424, 0.25, 0.8423], ["Se", "2e", 0.7723, 0.25, 0.4605]], "relaxed_in": "r²SCAN+rVV10", "before_relaxation": {"source": "a calculated one from the Alexandria database", "space_group": "P2_1/m", "cell": {"a": 8.619, "b": 4.107, "c": 9.167, "beta": 106.1}, "sites": [["Ba", "2e", 0.1924, 0.25, 0.2552], ["Cu", "2e", 0.0731, 0.25, 0.5837], ["As", "2e", 0.6663, 0.25, 0.1406], ["Se", "2e", 0.1258, 0.25, 0.8704], ["Se", "2e", 0.5442, 0.25, 0.8448], ["Se", "2e", 0.7749, 0.25, 0.462]]}}, "notes_on_the_results": {"notes": ["With a gap as narrow as this crystal's, r²SCAN+rVV10 can put the wrong valley lowest, as it does in Ge.", "Through its 7 Se, Ba shares faces with 2 Ba, edges with 2 Ba, 3 Cu and 4 As, and corners with 3 Cu and 6 As. Through its 4 Se, Cu shares edges with 3 Ba, 2 Cu and 2 As, and corners with 3 Ba, 2 Cu (Cu–Se–Cu 108°) and 1 As. Through its 6 Se, As shares edges with 4 Ba, 2 Cu and 4 As, and corners with 6 Ba and 1 Cu.", "The CuAsSe in the mixture lies 3 meV per atom below a measured form, which is in space group Pbcn (COD 1528199).", "No moments survive from a start with parallel spins.", "The band gap is indirect, from Γ to the zone-boundary point k = (0.5, 0, 0). The least direct gap lies at the zone-boundary point k = (0.5, 0, 0). Here k is in the reciprocal axes of the conventional cell."]}, "run_times": {"relaxation_and_ground_state": ["The learned potential PET-MAD, first guess at the structure, which DFT may not use (12 atoms): 13 s on 4 vCPUs (AMD EPYC).", "r²SCAN+rVV10 single point, 3 runs (12 atoms, 36 k-points): from 10 s (light settings) to 22 s (spin-polarised) on 4 vCPUs (AMD EPYC), summing to 47 s.", "r²SCAN+rVV10 single point, 2 runs (12 atoms): 11 s (144 k-points) and 12 s (192 k-points) on 16 vCPUs (AMD EPYC).", "r²SCAN+rVV10 relaxation (12 atoms, 144 k-points, 10 steps): 38 s on 16 vCPUs (AMD EPYC).", "r²SCAN+rVV10 single point with band energies, 4 runs (12 atoms, 72 k-points): from 8 s (bands at 16 k-points) to 23 s (bands at 137 k-points) on 16 vCPUs (AMD EPYC), summing to 55 s.", "Together these used 35 vCPU-minutes."]}}